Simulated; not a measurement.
{"formula": "Mg3HgS4", "space_group": "Pmn2_1", "property": "Seebeck coefficient against doping and temperature", "of": {"carriers": "holes"}, "method": {"name": "Boltzmann equation at a constant relaxation time, on HSE06's bands with spin–orbit coupling, as our own script fitted them to its levels and r²SCAN's", "program": "The DFT code and BoltzTraP2 26.3.1", "known_error": "In our only tests with gaps over 1 eV in r²SCAN, on three oxides and TiCoSb, whose gaps reach 2.2 eV, it fell short of all 14 measured coefficients, typically by a third. Our checks add no k-points between the lines that a note describes, so a value can occasionally be off by several times what they show, above all where many bands cross near an edge, as in a supercell."}, "notes": ["Each mass is that of one parabolic band with as many holes and the same conductivity or Seebeck coefficient.", "The values without an axis are for grains of all orientations side by side.", "While one sign of carrier conducts, the coefficient depends on how the relaxation time changes with energy, and not on its length. The second set of values has scattering in proportion to the density of states, which in doped crystals missed measurements by more, nearly always falling short, and sometimes had the wrong sign.", "Doping only moves the Fermi level in the static crystal's bands, which is crude at 10²¹ per cm³. Phonon drag and polarons are left out, and whether the crystal can be so doped or so heated isn't calculated.", "The remaining notes are on the crystal's structure and ground state.", "The gap in r²SCAN is typically 20 to 30% too narrow, by our tests."], "caution": "Some of these results are doubtful; see the notes after them.", "structure": {"cell": {"a": 8.114, "b": 7.025, "c": 6.585}, "sites": [["Mg", "2a", 0, 0.1684, 0], ["Mg", "4b", 0.2501, 0.6662, 0.0005], ["Hg", "2a", 0, 0.8333, 0.4975], ["S", "2a", 0, 0.1791, 0.6277], ["S", "2a", 0, 0.8351, 0.1064], ["S", "4b", 0.2413, 0.3389, 0.1282]], "relaxed_in": "r²SCAN", "starting_structure": "a calculated one from the Alexandria database"}, "values": {"net_doping_per_cm3": [1e+18, 1e+19, 1e+20, 1e+21], "seebeck_coefficient_microvolt_per_K": {"300 K": [605, 409, 229, 101], "600 K": [734, 536, 341, 167], "900 K": [792, 593, 396, 207]}, "seebeck_coefficient_with_scattering_by_density_of_states_microvolt_per_K": {"300 K": [507, 312, 137, 49], "600 K": [635, 437, 246, 94], "900 K": [707, 509, 313, 137]}, "seebeck_coefficient_by_axis_microvolt_per_K": {"a": {"300 K": [582, 387, 210, 97], "600 K": [723, 525, 332, 166], "900 K": [788, 589, 393, 206]}, "b": {"300 K": [636, 439, 253, 106], "600 K": [747, 548, 352, 169], "900 K": [798, 600, 402, 210]}, "c": {"300 K": [630, 433, 247, 104], "600 K": [742, 544, 348, 167], "900 K": [793, 595, 397, 206]}}, "conductivity_over_relaxation_time_1e18_per_ohm_m_s": {"300 K": [0.016, 0.16, 1.5, 13], "600 K": [0.013, 0.13, 1.3, 12], "900 K": [0.011, 0.11, 1.1, 10]}, "conductivity_over_relaxation_time_by_axis_1e18_per_ohm_m_s": {"a": {"300 K": [0.026, 0.26, 2.3, 17], "600 K": [0.018, 0.18, 1.8, 16], "900 K": [0.015, 0.15, 1.5, 14]}, "b": {"300 K": [0.0086, 0.086, 0.87, 9.0], "600 K": [0.0084, 0.084, 0.84, 8.1], "900 K": [0.0074, 0.074, 0.73, 6.9]}, "c": {"300 K": [0.013, 0.13, 1.3, 12], "600 K": [0.012, 0.12, 1.2, 11], "900 K": [0.01, 0.1, 1.0, 9.4]}}, "fermi_level_below_the_valence_band_top_eV": {"300 K": [-0.11, -0.05, 0.02, 0.12], "600 K": [-0.3, -0.18, -0.05, 0.09], "900 K": [-0.51, -0.33, -0.15, 0.05]}, "conductivity_mass_in_electron_masses": {"300 K": [1.8, 1.8, 1.9, 2.2], "600 K": [2.2, 2.2, 2.2, 2.4], "900 K": [2.6, 2.6, 2.6, 2.8]}, "seebeck_mass_in_electron_masses": {"300 K": [2.4, 2.4, 2.6, 3.7], "600 K": [3.2, 3.2, 3.3, 3.6], "900 K": [3.4, 3.4, 3.4, 3.4]}, "highest_power_factor_over_relaxation_time_1e10_W_per_m_K2_s": {"300 K": 13, "600 K": 32, "900 K": 43}, "doping_at_that_power_factor_per_cm3": {"300 K": 1e+21, "600 K": 1e+21, "900 K": 1e+21}, "seebeck_coefficient_at_that_power_factor_microvolt_per_K": {"300 K": 103, "600 K": 167, "900 K": 207}, "gap_of_these_bands_eV": 3.21}, "ground_state": {"method": "r²SCAN", "program": "dft", "energy_above_hull_meV_per_atom": 29, "magnetic_order": "none"}, "notes_on_the_results": {"notes": ["The bands are r²SCAN's, corrected by a fit to HSE06's own levels at 36 k-points. Near the edges the fit misses a point that is left out of it by about 3 meV, on average.", "The bands have a gap of 3.21 eV, against a gap of 2.66 eV in r²SCAN with spin–orbit coupling.", "Within 0.3 eV of their top, the valence bands have maxima at Γ (one valley), at Γ (one valley, 0.04 eV lower), at Γ (one valley, 0.09 eV lower), at the zone-boundary point k = (0, 0.5, 0) (one valley, with one spin, 0.20 eV lower) and further off at other points. Here k is in the reciprocal axes of the conventional cell. Valleys with a barrier of under 15 meV between them count as one. Where the coupling parts the spins, a valley that is named for a point may lie beside it. Where two bands cross, the interpolation can make the crossing look like a valley.", "The sums count the calculated bands' states within 1.2 eV of the band edges, with BoltzTraP2's limit on the Fermi function's argument (fd._FD_XMAX) set to 60. For the second set, our script finds the mean squared velocity at each energy in bins of 0.005 meV, on up to eight randomly shifted k-meshes.", "BoltzTraP2 interpolated the bands from 344 k-points that symmetry leaves distinct, and misses further points near the edges by about 1 meV. The crystal's lattice planes lie up to 8.1 Å apart, so each k-point near a band edge was put on a line of 12 across the zone, at right angles to those planes. As a check, the sums were repeated with lines of half as many, and with a Fourier series that is smoother from one line to the next, each time with other random shifts. That changes the given tables of Seebeck coefficients and conductivities by 5% or less, with a coefficient's size taken as at least 86 μV/K and at most 500.", "The highest power factor is sought among the dopings of 10¹⁷ to 10²¹ per cm³ that give the coefficient the carriers' own sign, and leave the Fermi level within 0.5 eV of the gap. At 600 and 900 K it is still rising at one of those limits."]}, "run_times": {"this_property": ["r²SCAN+SOC single point with band energies, 7 runs (16 atoms, 36 k-points): from 22 s (bands at 6 k-points) to 2.2 min (bands at 83 k-points) on 16 vCPUs, summing to 9.1 min.", "Gaussian-process model of a hybrid's correction to the bands, 3 runs: 1 to 2 s each on 4 vCPUs (Intel Xeon), summing to 4 s.", "HSE06+SOC single point with band energies, 2 runs (16 atoms, 12 k-points, light settings): 3.5 min (bands at 12 k-points) and 5.1 min (bands at 18 k-points) on 32 vCPUs (AMD EPYC).", "BoltzTraP2, band interpolation and Boltzmann transport, 3 runs (16 atoms, 28 bands): from 18 s (344 irreducible k-points) to 28 s (225 irreducible k-points) on 4 vCPUs (AMD EPYC), summing to 74 s.", "BoltzTraP2, band interpolation and search for valleys (16 atoms, 28 bands, 102 irreducible k-points): 4 s on 4 vCPUs (AMD EPYC).", "Together these used 7.1 vCPU-hours."]}}